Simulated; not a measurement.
{"formula": "Cs2LiAsS4", "space_group": "Fddd", "property": "effective masses", "method": {"name": "r²SCAN+rVV10 without spin–orbit coupling or phonons, as the bare bands' conductivity masses, averaged over each edge's carriers at 300 K", "program": "The DFT code and BoltzTraP2 26.3.1", "known_error": "In our tests against HSE06 with spin–orbit coupling, r²SCAN's mean masses were 8% off for the electrons of 12 semiconductors and 13% off for the holes of nine, which were mostly too light."}, "notes": ["A carrier's mass is the harmonic mean over directions.", "The distance to the next band is the least at one k-point, among the states within 0.1 eV of the edge.", "The remaining notes are on the crystal's structure and ground state.", "The gap in r²SCAN+rVV10 is typically 20 to 30% too narrow, by our tests."], "structure": {"origin_choice": 2, "cell": {"a": 5.879, "b": 13.419, "c": 24.481}, "sites": [["Cs", "16g", 0.125, 0.125, 0.3015], ["Li", "8a", 0.125, 0.125, 0.125], ["As", "8b", 0.125, 0.125, 0.625], ["S", "32h", 0.0937, 0.2823, 0.8248]], "relaxed_in": "r²SCAN+rVV10", "starting_structure": "a calculated one from the Alexandria database"}, "values": {"electron_mass_mₑ": 1.1, "electron_masses_by_direction_mₑ": {"along b": 0.78, "along a": 1.3, "along c": 1.5}, "electron_density_of_states_mass_mₑ": 1.1, "effective_density_of_conduction_states_at_300_K_per_cm3": 2.8e+19, "conduction_bottom_at": "Γ", "distance_to_the_next_conduction_band_eV": 0.09, "hole_mass_mₑ": 2.5, "hole_masses_by_direction_mₑ": {"along a": 1.7, "along b": 2.2, "along c": 6.1}, "hole_density_of_states_mass_mₑ": 4.0, "effective_density_of_valence_states_at_300_K_per_cm3": 2e+20, "valence_top_at": "Γ", "distance_to_the_next_valence_band_eV": 0.0}, "ground_state": {"method": "r²SCAN+rVV10", "program": "dft", "energy_above_hull_meV_per_atom": 30, "magnetic_order": "none"}, "notes_on_the_results": {"notes": ["The remaining notes are on the crystal's structure and ground state.", "The crystal lies 30 meV per atom above another structure of this formula, one from our own calculations in space group Fddd too but with its atoms arranged differently."]}, "run_times": {"this_property": ["r²SCAN+rVV10 single point with band energies, 5 runs (16 atoms, 20 k-points): from 22 s (bands at 215 k-points) to 41 s (bands at 320 k-points) on 16 vCPUs (Intel Xeon), summing to 2.5 min.", "BoltzTraP2, band interpolation and Boltzmann transport (16 atoms, 8 bands, 424 irreducible k-points): 4 s on 4 vCPUs (Intel Xeon).", "Together these used 40 vCPU-minutes."]}}